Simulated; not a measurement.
{"formula": "ZrRhPtGa", "space_group": "I-4m2", "property": "plasma frequency and Fermi velocity", "method": {"name": "r²SCAN", "program": "The DFT code and BoltzTraP2 26.3.1", "known_error": "In our tests on 28 metals, its plasma frequencies missed the measured ones by 13% in the median and were mostly too high, most of all in the magnets Fe and FeSn, at 1.7 and 2.6 times the measured."}, "notes": ["BoltzTraP2 interpolated the bands from 5169 irreducible k-points. The sums over the Fermi surface are at 300 K, without spin–orbit coupling. The plasma frequency is Drude's, unscreened. All electrons are taken to have one mean free path λ, which isn't calculated. Correlations that make electrons heavier are left out."], "values": {"plasma_frequency_eV": 2.45, "rms_fermi_velocity_1e5_m_per_s": 5.42, "resistivity_times_mean_free_path_1e-16_ohm_m2": 47.1, "lowest_plasma_frequency_eV": 1.87, "highest_plasma_frequency_eV": 3.31, "resistivity_times_mean_free_path_along_best_axis_1e-16_ohm_m2": 28.4, "resistivity_times_mean_free_path_along_worst_axis_1e-16_ohm_m2": 70.0}, "structure": {"cell": {"a": 4.094, "c": 7.607}, "sites": [["Zr", "2a", 0, 0, 0], ["Rh", "2c", 0, 0.5, 0.25], ["Pt", "2d", 0, 0.5, 0.75], ["Ga", "2b", 0, 0, 0.5]], "relaxed_in": "r²SCAN", "starting_structure": "a calculated one from the Alexandria database"}, "ground_state": {"method": "r²SCAN", "program": "dft", "energy_above_hull_meV_per_atom": 61, "magnetic_order": "none"}, "notes_on_the_results": {"notes": ["The plasma frequency is 1.87 eV in the ab plane and 3.31 along c, with a root mean square of 2.45. On their own k-mesh, these sums have 0.12 states per eV and atom at the Fermi level.", "The resistivity times λ is 70.0 × 10⁻¹⁶ Ω m² in the ab plane and 28.4 along c, with a harmonic mean of 47.1."]}, "run_times": {"this_property": ["r²SCAN single point with band energies, 7 runs (4 atoms, 800 k-points): from 13 s (bands at 114 k-points) to 24 s (bands at 725 k-points) on 4 vCPUs (AMD EPYC), summing to 2.1 min.", "r²SCAN single point with band energies, 4 runs (4 atoms, 800 k-points): from 14 s (bands at 1,723 k-points) to 18 s (bands at 1,881 k-points) on 16 vCPUs (AMD EPYC), summing to 63 s.", "BoltzTraP2, band interpolation and Boltzmann transport, 4 runs (4 atoms, 5 bands): from 8 s (114 irreducible k-points) to 34 s (1,881 irreducible k-points) on 4 vCPUs (Intel Xeon), summing to 62 s.", "BoltzTraP2, band interpolation and Boltzmann transport (4 atoms, 5 bands, 5,169 irreducible k-points): 3.3 min on 32 vCPUs (AMD EPYC).", "Together these used 2.2 vCPU-hours."]}}